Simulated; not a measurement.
{"formula": "Ba2TiS4", "space_group": "Pnma", "property": "doping limits", "method": {"name": "r²SCAN+rVV10 supercells of the charged native defects, at one k-point, corrected for their size, and set against HSE06's band edges", "program": "VASP 6.6.1, with our DFT code for the band edges and the permittivity, and pydefect 0.10.1 for the correction", "known_error": "Where two crystals' limits differed by 0.75 eV or more, the one with the lower value had reached the higher measured carrier density in 26 of 26 p-type pairs, mostly against three oxides, and 36 of 47 n-type ones, and in wide gaps the limits can be too hopeful by 0.7 eV or more."}, "notes": ["A limit is the Fermi level at which the first of these native defects costs nothing, and says nothing of whether a dopant dissolves or is shallow.", "The remaining notes are on the crystal's structure and ground state.", "The gap in r²SCAN+rVV10 is typically 20 to 30% too narrow, by our tests."], "caution": "Some of these results are doubtful; see the notes after them.", "values": {"host_band_gap_eV": 2.96, "p_type_limit_above_valence_band_eV": null, "n_type_limit_below_conduction_band_eV": 0.32, "growth_for_these_limits": "the best for each doping"}, "structure": {"cell": {"a": 9.083, "b": 6.815, "c": 12.329}, "sites": [["Ba", "4c", 0.0246, 0.25, 0.1734], ["Ba", "4c", 0.367, 0.25, 0.9168], ["Ti", "4c", 0.2721, 0.25, 0.5737], ["S", "4c", 0.0187, 0.25, 0.9067], ["S", "4c", 0.1927, 0.25, 0.4009], ["S", "8d", 0.1672, 0.5096, 0.6503]], "relaxed_in": "r²SCAN+rVV10", "starting_structure": "a measured one from the Crystallography Open Database"}, "ground_state": {"method": "r²SCAN+rVV10", "program": "our DFT code", "energy_above_hull_meV_per_atom": 0, "magnetic_order": "none"}, "notes_on_the_results": {"notes": ["The limits are from vacancies of Ba, Ti and S; the vacancy of a whole TiS₄ ion; interstitial Ba, Ti and S; the antisites S on Ba, S on Ti, Ba on S, Ti on S and Ti on Ba. Net charges are in brackets, with any spin. With its electrons paired, each is taken at its usual charges, or, if it has none, at growing charges of both signs, up to one that is too great for it, and beyond 4 only as far as its ions' full charges lead. Unpaired electrons are tried where one of those states has a level for them. A listed state needn't be the defect's stable one anywhere in the gap, and at a high charge may include carriers that the host traps beside it. No molecular ion was calculated as an interstitial. The supercell has 56 atoms, and its images lie 11.4 Å apart. There, at one mean-value k-point, away from Γ, VASP relaxed 118 defect structures with PBEsol, and then, with r²SCAN+rVV10, each defect's best at each charge that it held. A relaxation stops, often at its first step in the second functional, once it is predicted to gain under 4 meV more in the first or 8 meV in the second, and that gain is counted. One that runs out of steps may have up to 50 meV left. The size correction (after Kumagai and Oba) uses a static permittivity of 12 to 20 by axis.", "Aligned by the mean electrostatic potential, HSE06's valence-band top lies 0.33 eV below r²SCAN+rVV10's, and its conduction-band bottom 0.26 eV above r²SCAN+rVV10's, whose gap is 2.37 eV with the supercell's settings. HSE06 can make a gap this wide too narrow, and both limits too hopeful. In our tests the limits were up to 0.7 eV too hopeful in main-group oxides and nitrides, and the gaps fell shortest in salts, while those of titanates and a tantalate were about right. The chemical potentials are bounded by the crystal's competing phases, calculated in our DFT code with r²SCAN+rVV10 at 0 K. Any lower form of its own formula is ignored.", "p-type limit: not settled, since the whole cell rearranged around one form of the S vacancy (2+), one form of interstitial Ti (4+), S on Ba (2+), S on Ba (4+), one form of Ba on S (4+), one form of Ti on S (4+, spin 1), Ti on S (6+) and one form of Ti on Ba (2+), which might pin first. The structures that did settle put it at 0.15 eV or more, counted from the valence-band top into the gap. With the Fermi level at that value, the TiS₄ vacancy (4+) and S on Ti (2+) cost nothing. This is with chemical potentials, counted from the elements at 0 K, of −4.75 eV for Ba, −4.15 eV for Ti and −0.33 eV for S, in equilibrium with solid BaTiS₃ from Alexandria. The limit depends on how stable solid BaTiS₃ really is, for which only a predicted structure was used.", "In that growth, with the Fermi level at the valence-band top, the formation energies, in the order in which the donors would pin it, are −0.61 eV for the TiS₄ vacancy (4+), −0.31 eV for S on Ti (2+), −0.58 eV for S on Ti (4+), 0.40 eV for interstitial Ti (4+), 0.34 eV for interstitial Ti (3+, spin 1/2), 0.53 eV for Ba on S (4+), 0.48 eV for the S vacancy (2+), 1.39 eV for Ti on S (5+, spin 1/2), 0.90 eV for Ti on Ba (2+), 1.86 eV for Ti on S (4+, spin 1), 1.83 eV for Ba on S (3+, spin 1/2), 1.54 eV for interstitial Ba (2+), 3.20 eV for Ti on S (3+, spin 3/2), 1.21 eV for the S vacancy (+, spin 1/2), 1.21 eV for S on Ti (+, spin 1/2), 1.87 eV for Ti on Ba (+, spin 1/2), 3.99 eV for Ba on S (2+), 4.59 eV for Ti on S (2+, spin 1) and 6.82 eV for Ti on S (+, spin 3/2). Where a defect costs more at a greater charge, by these energies it never takes that charge with the Fermi level in the gap. For a lower form of interstitial Ba (2+), interstitial Ba (+), a lower form of Ba on S (2+) and a lower form of Ti on S (2+, spin 1) there is only a rough estimate from PBEsol, by which each would pin the Fermi level later. Around the TiS₄ vacancy (4+), its 7 nearest Ba (at first 3.60 to 4.34 Å away) move by 0.2 to 0.5 Å outwards, counted from where the ion's middle was.", "n-type limit: 0.32 eV, counted from the conduction-band bottom into the gap. With the Fermi level there, the Ba vacancy (2−) costs nothing. This is in the growth that favours n-type doping most, with chemical potentials, counted from the elements at 0 K, of −3.51 eV for Ba, −1.96 eV for Ti and −1.50 eV for S, in equilibrium with solid Ba₃TiS₅ from the Materials Project and solid BaTi₁₂S₁₆ (structure by analogy). The limit depends on how stable solid BaTi₁₂S₁₆ really is, for which only a predicted structure was used.", "In that growth, with the Fermi level at the conduction-band bottom, the formation energies, in the order in which the acceptors would pin it, are −0.63 eV for the Ba vacancy (2−), 0.63 eV for the Ti vacancy (4−), 0.97 eV for S on Ba (2−), 1.47 eV for the Ti vacancy (3−, spin 1/2), 0.99 eV for interstitial S (2−), 3.24 eV for S on Ti (2−), 1.64 eV for interstitial S (−, spin 1/2), 2.99 eV for S on Ba (−, spin 1/2), 7.12 eV for Ti on S (2−), 4.27 eV for S on Ti (−, spin 1/2) and 6.43 eV for Ti on S (−, spin 1/2). Where a defect costs more at a greater charge, by these energies it never takes that charge with the Fermi level in the gap. For S on Ba (4−), S on Ti (4−) and a lower form of Ti on S (2−) there is only a rough estimate from PBEsol, by which each would pin the Fermi level later. Around the Ba vacancy (2−), its 8 nearest S (at first 3.17 to 3.71 Å away) move by up to 0.2 Å outwards, and its nearest Ti (at first 3.68 Å away) moves about 0.05 Å outwards.", "S on Ti (3+), Ba on S (5+) and the Ba vacancy (−) are left out, since each doesn't hold that charge here, and takes electrons from the valence band or from distant atoms. The S vacancy (2−), the S vacancy (−), S on Ti (6−), S on Ti (5−), Ba on S (2−), Ba on S (−), Ti on S (4−) and Ti on S (3−) are left out, since each doesn't hold that charge here, and gives electrons to the conduction band or to distant atoms. Whether a defect holds a charge was tested only in PBEsol or r²SCAN, so a state that is left out might be held with the Fermi level between r²SCAN's band edge and HSE06's. One of the runs for Ti on S (6+) gave no usable energy, so a cheaper form may have been missed. A hole or an electron in a wide orbital that is made of a band's own states is taken to move with that band's edge from r²SCAN to HSE06. The formation energies above include that change, which is 0.51 eV for Ti on S (2−).", "The remaining notes are on the crystal's structure and ground state.", "Learned potentials relaxed some other structures of this formula and put them higher, and DFT didn't calculate them, so one may still be lower."]}, "run_times": {"this_property": ["Our DFT code, r²SCAN single point (28 atoms, 18 k-points): 20 s on 4 vCPUs (AMD EPYC).", "Our DFT code, r²SCAN single point (28 atoms, 48 k-points): 13 s on 16 vCPUs (AMD EPYC).", "Our DFT code, r²SCAN single point with band energies, 2 runs (28 atoms, 18 k-points): 13 s (bands at 19 k-points) and 23 s (bands at 44 k-points) on 16 vCPUs (AMD EPYC).", "Our DFT code, HSE06 single point with band energies (28 atoms, 18 k-points, bands at 1 k-point): 3.7 min on 32 vCPUs (AMD EPYC).", "Our DFT code, r²SCAN single point with band energies (28 atoms, 32 k-points, bands at 4 k-points): 14 s on 16 vCPUs (AMD EPYC).", "Our DFT code, r²SCAN DFPT Γ-point phonons, permittivity and Born charges with their ground state (28 atoms, 24 k-points, further k-points of its own for the field's response): 1.8 min on 16 vCPUs (AMD EPYC).", "pydefect, finite-size charge corrections, 152 runs: 2 to 4 s each on 4 vCPUs, summing to 5.6 min.", "Its runs, timed or not, include those on the perfect crystal, and any on an element, but not those behind its hull of competing phases."]}}